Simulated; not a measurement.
{"formula": "Y4BiSb2As", "space_group": "P2/m", "property": "plasma frequency and Fermi velocity", "method": {"name": "r²SCAN+rVV10", "program": "The DFT code and BoltzTraP2 26.3.1", "known_error": "In our tests on 28 metals, its plasma frequencies missed the measured ones by 13% in the median and were mostly too high, most of all in the magnets Fe and FeSn, at 1.7 and 2.6 times the measured."}, "notes": ["BoltzTraP2 interpolated the bands from 15392 irreducible k-points. The sums over the Fermi surface are at 300 K, without spin–orbit coupling. The plasma frequency is Drude's, unscreened. All electrons are taken to have one mean free path λ, which isn't calculated. Correlations that make electrons heavier are left out."], "values": {"plasma_frequency_eV": 1.9, "rms_fermi_velocity_1e5_m_per_s": 6.06, "resistivity_times_mean_free_path_1e-16_ohm_m2": 85.3, "lowest_plasma_frequency_eV": 1.78, "highest_plasma_frequency_eV": 2.1, "resistivity_times_mean_free_path_along_best_axis_1e-16_ohm_m2": 71.7, "resistivity_times_mean_free_path_along_worst_axis_1e-16_ohm_m2": 96.0}, "structure": {"cell": {"a": 7.487, "b": 4.32, "c": 7.507, "beta": 109.39}, "sites": [["Y", "2m", 0.2405, 0, 0.7373], ["Y", "2n", 0.2471, 0.5, 0.2593], ["Bi", "1a", 0, 0, 0], ["Sb", "1e", 0.5, 0.5, 0], ["Sb", "1g", 0.5, 0, 0.5], ["As", "1f", 0, 0.5, 0.5]], "relaxed_in": "r²SCAN+rVV10", "starting_structure": "a calculated one from the Alexandria database"}, "ground_state": {"method": "r²SCAN+rVV10", "program": "dft", "energy_above_hull_meV_per_atom": 33, "magnetic_order": "none"}, "notes_on_the_results": {"notes": ["The plasma frequency is 2.10 eV along [10−1], 1.80 along b and 1.78 along [101], with a root mean square of 1.90. On their own k-mesh, these sums have 0.11 states per eV and atom at the Fermi level.", "The resistivity times λ is 71.7 × 10⁻¹⁶ Ω m² along [10−1], 92.5 along b and 96.0 along [101], with a harmonic mean of 85.3."]}, "run_times": {"this_property": ["r²SCAN+rVV10 single point with band energies, 19 runs (8 atoms, 224 k-points): from 10 s (bands at 100 k-points) to 52 s (bands at 2,199 k-points) on 16 vCPUs (AMD EPYC), summing to 10 min.", "BoltzTraP2, band interpolation and Boltzmann transport, 4 runs (8 atoms, 5 bands): from 4 s (100 irreducible k-points) to 16 s (1,808 irreducible k-points) on 4 vCPUs (AMD EPYC), summing to 30 s.", "BoltzTraP2, band interpolation and Boltzmann transport, 2 runs (8 atoms, 5 bands): 59 s (5,244 irreducible k-points) and 12 min (15,392 irreducible k-points) on 32 vCPUs (Intel Xeon).", "Together these used 9.5 vCPU-hours."]}}